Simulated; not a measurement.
{"formula": "C8H12O2", "space_group": "P-1", "property": "relaxed structure and formation energy", "method": {"name": "r²SCAN+rVV10", "program": "dft", "known_error": "On molecular and organic crystals with hydrogen in our tests, none with a Hubbard U, it put 14 formation energies 0.1 eV per atom below their measured enthalpies, and made volumes 5% too small, on average. Its competing phases and elements may have used any of our builds. Put on one zero, their energies agreed within 0.13 meV per atom in nine of ten, but about one magnetic run in fifty ended in another state."}, "notes": ["The hull is built from a list of measured and predicted phases of these elements, in the same method. Most of those were relaxed by a learned potential and then loosely by DFT, which in a few left the potential's cell as it was.", "The formation energy leaves out zero-point energy, which matters with so much hydrogen.", "The cohesive energy is relative to free atoms, and not to free molecules.", "An organic compound can lie far above the hull and still keep, since its bonds change only over high barriers.", "The groups are judged by their atoms' distances, and leave out bonds to metals.", "A label such as C1 counts that element's sites, in the structure's order.", "The formation energy is relative to graphite, H₂ molecules and O₂ molecules.", "In a crystal of molecules, the gap in r²SCAN+rVV10 was typically 35 to 45% narrower than by G₀W₀ in our tests."], "values": {"formation_energy_eV_per_atom": -0.303, "energy_above_hull_meV_per_atom": 105, "cohesive_energy_eV_per_atom": 4.64, "band_gap_eV": 5.45, "gap_is_direct": true, "least_direct_gap_eV": 5.45, "density_g_per_cm3": 1.34, "volume_Å3_per_atom": 7.9, "magnetic_order": "none", "covalent_groups_of_non_metals_per_formula_unit": {"C8H12O2": 1}, "dimensions_of_bonding": 0, "is_polar": false, "nearest_neighbours_Å": {"H–O": 1.01, "C–H": 1.09, "C–O": 1.23}, "neighbours": {"C1, C3, C6 and C8": "2 H at 1.09 Å (107 to 110° apart) and 2 C at 1.54 to 1.56 Å (C–C–C 95 to 103°)", "C2, C4 and C5": "1 H at 1.09 Å and 3 C at 1.50 to 1.56 Å", "C7": "2 O at 1.23 and 1.32 Å (123° apart) and 1 C at 1.50 Å", "H1, H2, H3, H4, H5, H6, H7, H9, H10, H11 and H12": "1 C at 1.09 Å", "H8": "1 O at 1.01 Å, facing 1 O at 1.62 Å (O–H···O 178°)", "O1": "1 H at 1.01 Å and 1 C at 1.32 Å", "O2": "1 C at 1.23 Å"}, "lowest_mixture_of_other_formulas": [{"formula": "CH4", "space_group": "I-43m", "share_of_atoms": 0.455, "formation_energy_eV_per_atom": -0.258, "structure_is_from": "the Materials Project"}, {"formula": "H2O", "space_group": "R-3", "share_of_atoms": 0.273, "formation_energy_eV_per_atom": -1.067, "structure_is_from": "the Materials Project"}, {"formula": "C", "share_of_atoms": 0.273}], "energy_above_that_mixture_meV_per_atom": 105}, "measured": ["Measured at 200 K: a = 5.895 Å, b = 6.052 Å, c = 10.764 Å, α = 101.22°, β = 90.58° and γ = 95.44° (Schalekamp et al., Zeitschrift für Kristallographie - New Crystal Structures, 2015; COD 8107645). The relaxed volume is 7.3% smaller. In the measured cell, the relaxed fractional coordinates put every atom but H within 0.12 Å of its measured place, and every H within 0.25 Å. A measured place of H is often rough, above all where it was found with X-rays, which hardly see H and put it too near the atom that it is bonded to.", "Measured: volume 8.52 Å³/atom (200 K, diffraction)."], "structure": {"cell": {"a": 5.751, "b": 5.909, "c": 10.495, "alpha": 102.11, "beta": 90.21, "gamma": 94.5}, "sites": [["C", "2i", 0.0243, 0.4865, 0.3165], ["C", "2i", 0.0556, 0.6767, 0.2369], ["C", "2i", 0.179, 0.8783, 0.3371], ["C", "2i", 0.237, 0.5718, 0.1362], ["C", "2i", 0.285, 0.4958, 0.3522], ["C", "2i", 0.3391, 0.7539, 0.4156], ["C", "2i", 0.3571, 0.7556, 0.0756], ["C", "2i", 0.3942, 0.45, 0.2166], ["H", "2i", 0.0444, 0.6815, 0.7416], ["H", "2i", 0.05, 0.9713, 0.3992], ["H", "2i", 0.0855, 0.4638, 0.5989], ["H", "2i", 0.0999, 0.2785, 0.8086], ["H", "2i", 0.1438, 0.4456, 0.058], ["H", "2i", 0.2766, 1.0053, 0.2918], ["H", "2i", 0.2961, 0.7883, 0.519], ["H", "2i", 0.3042, 0.9661, 0.9645], ["H", "2i", 0.3342, 0.3778, 0.4129], ["H", "2i", 0.3861, 0.2642, 0.1742], ["H", "2i", 0.4238, 0.4819, 0.7809], ["H", "2i", 0.5237, 0.8089, 0.4088], ["O", "2i", 0.217, 0.8391, 0.0002], ["O", "2i", 0.4369, 0.1709, 0.9037]], "relaxed_in": "r²SCAN+rVV10", "before_relaxation": {"source": "a measured one from the Crystallography Open Database", "space_group": "P-1", "cell": {"a": 5.895, "b": 6.052, "c": 10.764, "alpha": 101.22, "beta": 90.58, "gamma": 95.44}, "sites": [["C", "2i", 0.0258, 0.4874, 0.3118], ["C", "2i", 0.0581, 0.6762, 0.2343], ["C", "2i", 0.1749, 0.8715, 0.3333], ["C", "2i", 0.237, 0.5818, 0.1403], ["C", "2i", 0.2764, 0.5032, 0.3504], ["C", "2i", 0.3271, 0.7532, 0.4125], ["C", "2i", 0.3567, 0.762, 0.0793], ["C", "2i", 0.3892, 0.4672, 0.2215], ["H", "2i", 0.03, 0.6614, 0.7406], ["H", "2i", 0.0613, 0.9524, 0.3868], ["H", "2i", 0.0734, 0.4747, 0.615], ["H", "2i", 0.0849, 0.2894, 0.8058], ["H", "2i", 0.1578, 0.4622, 0.0723], ["H", "2i", 0.2678, 0.9806, 0.2923], ["H", "2i", 0.285, 0.7808, 0.5026], ["H", "2i", 0.2894, 0.9477, 0.977], ["H", "2i", 0.3139, 0.395, 0.4052], ["H", "2i", 0.3901, 0.304, 0.185], ["H", "2i", 0.4523, 0.4601, 0.7714], ["H", "2i", 0.4903, 0.8055, 0.4068], ["O", "2i", 0.218, 0.8429, 0.006], ["O", "2i", 0.4429, 0.17, 0.9048]]}}, "notes_on_the_results": {"notes": ["DFT reaches this structure both by itself and after a learned potential has taken the relaxation's first steps. No distortion of lower symmetry was looked for, except any that an order of spins or orbitals brings, so the crystal may be unstable against one.", "Its volume ends 7% smaller than in the measured structure from which it began. The calculation leaves out thermal and zero-point expansion.", "The strongest bonds, judged by their lengths, form separate C₈H₁₂O₂ groups, and the shortest contact between those is H–O at 1.62 Å. Between atoms other than H it is O–O at 2.63 Å.", "Another structure of this formula, a measured one (COD 2018007) in space group C2/c, made of separate C₄H₆O molecules, lies 116 meV per atom above the crystal.", "No moments survive from a start with parallel spins.", "The band gap is direct, at the zone-boundary point k = (0, 0.5, −0.5). The valence bands are as high at Γ, to within 0.01 eV. The conduction bands are as low at the zone-boundary point k = (0, 0.5, 0), to within 0.01 eV. Here k is in the reciprocal axes of the conventional cell."]}, "run_times": {"relaxation_and_ground_state": ["The learned potential PET-MAD, first guess at the structure, which DFT may not use (44 atoms): 35 s on 4 vCPUs (AMD EPYC).", "r²SCAN+rVV10 single point, 2 runs (44 atoms, 32 k-points, spin-polarised): 8 to 12 s each on 16 vCPUs (AMD EPYC).", "r²SCAN+rVV10 relaxation, 5 runs (44 atoms): from 9 s (32 k-points, 2 steps) to 24 s (32 k-points, 14 steps) on 16 vCPUs (AMD EPYC), summing to 79 s.", "r²SCAN+rVV10 single point with band energies, 3 runs (44 atoms, 32 k-points): from 8 s (bands at 15 k-points) to 14 s (bands at 76 k-points) on 16 vCPUs (AMD EPYC), summing to 35 s.", "Together these used 38 vCPU-minutes."]}}